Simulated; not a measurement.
{"formula": "CaZn10Ga2", "space_group": "Fmmm", "property": "Bader charges", "method": {"name": "r²SCAN, with Bader's analysis of the density", "program": "our DFT code", "known_error": "In our tests on over 100 crystals, our DFT code's and VASP's mean charges of an element differed by 0.01 e in the median, and by about 0.3 e at most, in perchlorates, where our DFT code's match a calculation with all the electrons."}, "notes": ["Sites are numbered by element in the order of the structure's list, and are given only where an element's atoms differ by 0.05 e or more.", "A Bader charge is not an oxidation state: in a salt it's usually smaller, and in an alloy it also counts how the atoms share the space.", "Our own script averages the atoms' charges, and gives any maximum of the density on a bond between two like atoms of a non-metal or metalloid to those atoms.", "Electrons between the atoms, as in an electride, count as an atom's unless the density has a maximum there."], "structure": {"cell": {"a": 5.299, "b": 12.448, "c": 12.454}, "sites": [["Ca", "4a", 0, 0, 0], ["Zn", "8d", 0.25, 0, 0.25], ["Zn", "16m", 0, 0.1084, 0.3886], ["Zn", "16m", 0, 0.1762, 0.1805], ["Ga", "8e", 0.25, 0.25, 0]], "relaxed_in": "r²SCAN", "starting_structure": "a calculated one from the Alexandria database"}, "values": {"mean_charges_e": {"Ca": 1.34, "Zn": -0.08, "Ga": -0.26}, "charges_of_unlike_sites_e": {"Zn1": -0.13, "Zn2": -0.11, "Zn3": -0.03}, "mean_basin_volumes_Å3": {"Ca": 13.9, "Zn": 15.7, "Ga": 17.1}}, "ground_state": {"method": "r²SCAN", "program": "our DFT code", "energy_above_hull_meV_per_atom": 80, "magnetic_order": "none"}, "notes_on_the_results": {"notes": ["The remaining notes are on the crystal's structure and ground state.", "The crystal's relaxation began in space group C2/m with 13 atoms in the primitive cell, and ended within 0.03 Å of the higher symmetry of space group Fmmm."]}, "run_times": {"this_property": ["Our DFT code, r²SCAN single point with Bader charges (13 atoms, 450 k-points): 38 s on 16 vCPUs (Intel Xeon)."]}}